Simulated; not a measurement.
{"formula": "KCuO", "space_group": "I4/mmm", "property": "spin–orbit splittings at the band edges", "method": {"name": "r²SCAN with spin–orbit coupling", "program": "dft", "known_error": "In our tests on 11 semiconductors with no atom heavier than tellurium, r²SCAN's split-off energies were typically 5% under the measured ones (in Carrier and Wei, arXiv:cond-mat/0403409), while its gaps are usually too narrow, and its spin splittings have had only one test against measurement (Sakano et al., arXiv:1205.3005)."}, "notes": ["The bands, and so the gap, were made self-consistent with spin–orbit coupling, with no atom moved.", "The crystal has an inversion, which with time reversal keeps every level twofold, so no band's spins are split.", "Coordinates of k are in the reciprocal axes of the conventional cell.", "The remaining notes are on the crystal's structure and ground state.", "r²SCAN puts Cu's and Ag's filled d levels too high, so such a compound's gap is typically 0.8 to 1.5 eV too narrow, and can close."], "values": {"r²SCAN_gap_without_the_coupling_eV": 1.6, "r²SCAN_gap_with_the_coupling_eV": 1.6, "valence_top_at": "zone-boundary point k = (1, 0, 0)", "conduction_bottom_at": "Γ", "valence_spin_splitting_meV": 0, "valence_spin_splitting_coefficient_α_eV_Å": 0, "conduction_spin_splitting_meV": 0, "conduction_spin_splitting_coefficient_α_eV_Å": 0}, "structure": {"cell": {"a": 9.246, "c": 5.487}, "sites": [["K", "8i", 0.3105, 0, 0], ["Cu", "8h", 0.3609, 0.3609, 0], ["O", "8j", 0.2218, 0.5, 0]], "relaxed_in": "r²SCAN", "starting_structure": "a measured one from the Crystallography Open Database"}, "ground_state": {"method": "r²SCAN", "program": "dft", "energy_above_hull_meV_per_atom": 0, "magnetic_order": "none"}, "notes_on_the_results": {"notes": ["Without the coupling, neither edge is a threefold level that lies clear of the other bands, so no split-off energy is given."]}, "run_times": {"this_property": ["r²SCAN+SOC single point with band energies (12 atoms, 45 k-points, with a search for the band edges over many further k-points): 10 s on 16 vCPUs (AMD EPYC)."]}}